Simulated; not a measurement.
{"formula": "VCrGaC", "space_group": "P-3m1", "property": "electric field gradients and quadrupole couplings", "method": {"name": "r²SCAN", "program": "dft", "known_error": "In our tests on 74 crystals, none a known magnet or with a U, 83 quadrupole couplings lay typically 10% from the measured ones, but small ones can be far off, and in four salts with nearly degenerate d orbitals Fe's Mössbauer splittings were mostly 1.6 to 3 times too large."}, "notes": ["The gradients are for atoms at rest. Vzz is the tensor's principal value of largest size. A coupling is the size of eQVzz/h, for the isotope's tabulated quadrupole moment Q (Stone, IAEA, INDC(NDS)-0833, 2021). A site's number counts its element's sites in the structure's order.", "The gradients are those of the magnetic state, whose order, uneven filling of the orbitals or slight distortion can give a site a gradient or an asymmetry that the structure's symmetry forbids. Where it makes a site's atoms differ, the largest is given. An NQR line leaves out the hyperfine field of that order, which would split it.", "The remaining notes are on the crystal's structure and ground state.", "r²SCAN puts the magnetic metals Cr, Fe and Co too low in energy beside many of their compounds, so one that has been made can seem unstable, most of all where that element is among its competing phases.", "r²SCAN can give a metal moments that are too large, or that the real one lacks, and can choose the wrong order."], "caution": "Some of these results are doubtful; see the notes after them.", "structure": {"cell": {"a": 2.898, "c": 12.884}, "sites": [["V", "2d", "1/3", "2/3", 0.0862], ["Cr", "2d", "1/3", "2/3", 0.4126], ["Ga", "2d", "1/3", "2/3", 0.7498], ["C", "1a", 0, 0, 0], ["C", "1b", 0, 0, 0.5]], "relaxed_in": "r²SCAN", "starting_structure": "a calculated one from the Open Quantum Materials Database"}, "values": {"sites": {"V": {"Vzz_1e21_V_per_m2": 0.49, "asymmetry": 0.67, "isotope": "51V", "quadrupole_coupling_size_MHz": 0.614, "highest_NQR_line_MHz": 0.125}, "Cr": {"Vzz_1e21_V_per_m2": 1.2, "asymmetry": 0.38, "isotope": "53Cr", "quadrupole_coupling_size_MHz": 4.34, "highest_NQR_line_MHz": 2.22}, "Ga": {"Vzz_1e21_V_per_m2": -12.9, "asymmetry": 0.05, "Vzz_axis": "along c", "isotope": "69Ga", "quadrupole_coupling_size_MHz": 53.2, "highest_NQR_line_MHz": 26.6}, "C1": {"Vzz_1e21_V_per_m2": 0.23, "asymmetry": 0.11}, "C2": {"Vzz_1e21_V_per_m2": -0.57, "asymmetry": 0.18}}}, "ground_state": {"method": "r²SCAN", "program": "dft", "energy_above_hull_meV_per_atom": 32, "magnetic_order": "antiferromagnetic"}, "notes_on_the_results": {"notes": ["Among the atoms of Ga, Vzz lies along 2 different directions.", "By Löwdin's projections, Ga's p orbital along the axis of Vzz holds 1.01 electrons, and the two across it 0.66 each on average. These counts move charge from anions to cations, so they compare only between sites with like neighbours, and to about 0.03 electron. In our tests such counts followed large changes of a gradient, but not always those of about 10%.", "At V, Cr, C1 and C2, a coarser mesh of k-points may change the gradient by up to a quarter, or by 0.04 × 10²¹ V/m² where it is small.", "The remaining notes are on the crystal's structure and ground state.", "In its magnetic order, a distortion strains the crystal by up to 0.4% and shifts atoms by up to 0.05 Å, which is averaged out in the structure that is given."]}, "run_times": {"this_property": ["r²SCAN single point with electric field gradients, 2 runs (32 atoms, spin-polarised): 2.1 min (140 k-points) and 2.4 min (288 k-points) on 16 vCPUs (AMD EPYC).", "r²SCAN single point (32 atoms, 240 k-points, spin-polarised): 3.1 min on 16 vCPUs (AMD EPYC).", "Together these used 2.0 vCPU-hours."]}}